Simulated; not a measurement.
{"formula": "Rb2NpCl6", "space_group": "Fm-3m", "property": "magnetic ground state among collinear orders", "method": {"name": "r²SCAN+rVV10", "program": "dft", "known_error": "On compounds of Ce, Yb and the actinides in our tests, it told rightly whether a magnet has a net moment or is an antiferromagnet in 29 of 41, and gave moments to 30 of 43 that have no magnetic order."}, "notes": ["The moments are spins alone, and a site's is that within a sphere whose radius is about 0.4 of its atom's shortest bond.", "The values with spin–orbit coupling rest on a further run, with no atom moved and the spins started along c. All the others leave it out. A small change in an actinide's spin doesn't show that the coupling matters little.", "A partly filled 5f shell has several states in r²SCAN, and a calculation can end in one that is up to 0.1 eV per atom above the lowest, with another gap and another ranking of the magnetic orders.", "The moments on neptunium are the spins alone, without the orbital moment, which opposes the spin and is usually as large or larger. The real moments on neptunium, and their order, may be quite different, or they may vanish.", "r²SCAN puts the filled 5f levels of neptunium too high and the empty ones too low, so the real gap may be much wider than r²SCAN's, as it was by 1.5 to 2 eV in our tests of three dioxides.", "With spin–orbit coupling a gap in r²SCAN+rVV10 is usually too narrow, so it needn't be nearer the real one than the gap without."], "caution": "Some of these results are doubtful; see the notes after them.", "values": {"magnetic_order": "ferromagnetic", "kind_of_order_is_decided_in_this_method": false, "net_moment_μB_per_formula_unit": 3.0, "magnetisation_T": 0.13, "site_moments_μB": {"Np": 2.85}, "with_spin_orbit": {"sizes_of_spin_moments_μB": {"Np": 2.71}, "net_spin_moment_μB_per_formula_unit": 2.87}, "without_it_on_the_same_k_points": {"sizes_of_spin_moments_μB": {"Np": 2.85}, "net_spin_moment_μB_per_formula_unit": 3.0}, "list_of_orders": [{"order": "spins opposed in 2/3 of the Np–Np pairs at 7.26 Å", "energy_meV_per_magnetic_atom": -0.3}, {"order": "spins opposed in half of the Np–Np pairs at 7.26 Å", "energy_meV_per_magnetic_atom": -0.1}, {"order": "parallel spins", "energy_meV_per_magnetic_atom": 0}, {"order": "no moments", "energy_meV_per_magnetic_atom": 2462}]}, "structure": {"cell": {"a": 10.274}, "sites": [["Rb", "8c", 0.25, 0.25, 0.25], ["Np", "4a", 0, 0, 0], ["Cl", "24e", 0.2525, 0, 0]], "relaxed_in": "r²SCAN+rVV10", "starting_structure": "a calculated one, made by putting other elements into a structure from the Materials Project or the Crystallography Open Database and relaxing it with the learned potential PET-OMat"}, "ground_state": {"method": "r²SCAN+rVV10", "program": "dft", "energy_above_hull_meV_per_atom": 6}, "notes_on_the_results": {"notes": ["By their coarse meshes of k-points, the list's energies can be several meV off.", "The crystal lies 6 meV per atom above another structure of this formula, one built by analogy with a form of Rb₂PuCl₆, in space group P6_3mc.", "The magnetic order is undecided, since the lowest states are too close to rank with confidence. One of them has opposed spins and no net moment, and the values are for another. The spins lie 7.3 Å or more apart and hardly couple, so they would be paramagnetic at all but the lowest temperatures.", "No state is clearly lower than this one, of those found from four collinear starts. The list's distances and energies, per Np, are from rougher runs with fewer k-points, on the structure relaxed from parallel spins. With the full k-points, and relaxed only where that promised a gain, the best other state lies 0.2 meV per Np lower. That is so slight that parallel spins are shown by convention. The gap depends on the order: in r²SCAN+rVV10 and on the same k-points, another state, with opposed spins and no net moment, has a gap that is 0.12 eV wider. In the list, the state at +2462 is a metal."]}}